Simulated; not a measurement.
{"formula": "Cd2(SO4)(OH)2", "space_group": "C2/c", "property": "self-trapping of a carrier as a small polaron", "of": {"carrier": "electron"}, "method": {"name": "r²SCAN supercell at one k-point, searched from several distortions in PBEsol, with the carrier's self-interaction avoided by taking its energy from an orbital of the distorted, neutral cell and its forces from a run with a twentieth of it", "program": "VASP 6.6.1, with our DFT code for the permittivities", "known_error": "In 34 cases in oxides and halides, of which only three were free holes, it agreed with measurement on whether a carrier traps itself."}, "notes": ["A starting distortion around a single atom was calculated for Cd, and for no other element.", "Only a few of the crystal's bonds and sites were distorted, so a trap elsewhere isn't ruled out.", "The remaining notes are on the crystal's structure and ground state.", "The gap in r²SCAN is typically 20 to 30% too narrow, by our tests."], "values": {"trapping_energy_eV": 0.0}, "structure": {"cell": {"a": 11.602, "b": 7.753, "c": 6.485, "beta": 116.74}, "sites": [["Cd", "8f", 0.2487, 0.0974, 0.1866], ["H", "8f", 0.0904, 0.1398, 0.6931], ["S", "4e", 0, 0.3132, 0.25], ["O", "8f", 0.0417, 0.2056, 0.108], ["O", "8f", 0.1093, 0.4248, 0.4058], ["O", "8f", 0.1816, 0.1335, 0.7995]], "relaxed_in": "r²SCAN", "starting_structure": "a calculated one from the Materials Project"}, "ground_state": {"method": "r²SCAN", "program": "our DFT code", "energy_above_hull_meV_per_atom": 0, "magnetic_order": "none"}, "notes_on_the_results": {"notes": ["The supercell has 88 atoms, and its images lie 10.1 Å apart. In that cell, at one mean-value k-point, away from Γ, VASP relaxed two starting distortions with PBEsol, in which none bound the electron, and then the likeliest of them with r²SCAN. In r²SCAN, at that k-point, the undistorted cell's lowest empty orbital is 50% on Cd and 43% on O, counting only what lies within spheres about the atoms, which would miss much of it if it is s-like.", "No self-trapped electron was found. From the likeliest starting structure it spread too far to count as localised in both functionals, even when the forces that it exerts on the atoms were artificially increased. So the trapping energy is given as 0. A large polaron, wider than the cell, isn't ruled out."]}, "run_times": {"this_property": ["Our DFT code, r²SCAN single point (22 atoms, 36 k-points): 15 s on 4 vCPUs (Intel Xeon).", "Our DFT code, r²SCAN DFPT Γ-point phonons, permittivity and Born charges with their ground state (22 atoms, 36 k-points, further k-points of its own for the field's response): 46 s on 16 vCPUs (AMD EPYC).", "pydefect, finite-size charge corrections, 2 runs: 3 to 4 s each on 4 vCPUs (AMD EPYC)."]}}